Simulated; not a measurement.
{"fragment": "cyclo[CH(CH3)CH2CH2CH2CH2]", "formula": "C6H12", "face": "Ir(111)", "about": "Part of a network of reactions for the thermal atomic layer deposition of Ir on itself. The slab was cut from the crystal at rev-vdW-DF2's lattice (a = 3.859 Å), and is 11.1 Å thick, with its lowest 67% of atoms held. In rev-vdW-DF2's tests of this slab with Cl, CO and an adatom, a finer k-mesh than the energies' moved an energy of adsorption by up to 0.02 eV (1.0%), a wider cell (where the site was the same) by 0.05 eV (2.3%), and more held layers by 0.06 eV (2.9%), where the percentages are of those energies' mean size.", "method": "Plane-wave PAW DFT. rev-vdW-DF2 made the structures and vibrations, from starts that learned potentials proposed, and r²SCAN+rVV10, optB88-vdW and RPBE are single points on those structures. optB88-vdW is close kin to rev-vdW-DF2, so their agreement shows little, and RPBE has no dispersion, so it binds large fragments too weakly. A star marks what is adsorbed. Each fragment is alone in its cell on a clean face, where a film that grows is crowded and rough. Energies are electronic, with no zero-point energy unless they say so. The slab is Ir96, with its lowest 64 atoms held, in a cell of 1.03 nm² by 30 Å, with a dipole correction. Its k-mesh is 2×2 shifted for structures and 3×3 shifted for energies, which are extrapolated from a Gaussian smearing of 0.2 eV. Each energy had a search for lower electronic states. rev-vdW-DF2's also tested for a magnet, and the other methods have spin only where it found one. Free molecules and solids were relaxed in rev-vdW-DF2 too, in cells and meshes of their own, and each method has one cutoff for them and the slab. Atoms count as bonded within 1.22 times the sum of their covalent radii plus 0.1 Å, and hollows of different stacking aren't told apart. Wavenumbers are with the slab held still, so by the reduced mass the stretch of a bond to one of its atoms is too low, by up to about half where that atom is much the lighter.", "search": "The learned potential PET-MAD relaxed 64 starts, which were made by docking it at random sites. It then tried 32 changes to the lowest. Another learned potential relaxed 96 more starts. DFT relaxed 5 of the proposed structures.", "known_errors": ["Against 9 binding energies of H, O and small molecules on Ru, Rh and Ir, derived from measurements, the mean absolute error was 0.33 eV (29% of the mean size) in rev-vdW-DF2, 0.49 (43%) in r²SCAN+rVV10, 0.33 (29%) in optB88-vdW and 0.29 (25%) in RPBE. In rev-vdW-DF2, all of them were too strong. RPBE's error is mostly that of NH₃ and two alkanes, which it binds too weakly or not at all. In rev-vdW-DF2, 7 differences between them of over 0.2 eV (0.61 on average) were 25% off, and 100% had the right sign. So rev-vdW-DF2 missed our pass mark (0.2 eV and 25%, with differences under 50% off and 85% right in sign). Trends between faces are barely tested. No measured case had a halogen, a precursor or a large ligand, or was on Mo or a compound.", "A random 75 early fragments were searched again, about three times as hard and from another seed. In rev-vdW-DF2 that found a state over 0.1 eV lower (3% of a mean formation energy) in 6 of them, by at most 0.8 eV. The larger ones among them had had about 50 to 65 starts on PET-MAD, where later ones have 112."], "adsorption_energy_eV": {"reaction": "cyclo[CH(CH3)CH2CH2CH2CH2](g) → cyclo[CH(CH3)CH2CH2CH2CH2]*", "rev-vdW-DF2": -0.79, "r²SCAN+rVV10": -1.0, "optB88-vdW": -0.87, "RPBE": 0.41, "range": "1.41 eV, 184% of their mean size (0.21 eV without RPBE)", "signs": "differ, but only by RPBE's"}, "formation_energy_eV": {"reaction": "6 CH4(g) → cyclo[CH(CH3)CH2CH2CH2CH2]* + 6 H2(g)", "rev-vdW-DF2": 3.21, "r²SCAN+rVV10": 3.55, "optB88-vdW": 3.15, "RPBE": 5.26, "range": "2.11 eV, 56% of their mean size (0.40 eV without RPBE)", "signs": "agree"}, "desorption": {"about": "Whole, by detailed balance with an ideal gas, assuming that every collision sticks with no barrier, on 15 sites a nm². It may react sooner. The adsorbate's atoms vibrate harmonically on a rigid slab, with imaginary modes and those under 50 cm⁻¹ raised to that, which understates the entropy of what is loosely bound.", "°C": [200, 300, 400], "rev-vdW-DF2_zero_point_change_on_adsorbing_eV": -0.09, "free_energy_of_adsorption_at_10_Pa_eV": {"rev-vdW-DF2": [0.41, 0.67, 0.92], "r²SCAN+rVV10": [0.2, 0.46, 0.71], "optB88-vdW": [0.33, 0.59, 0.84]}, "log10_rate_constant_per_s": {"rev-vdW-DF2": [8.3, 9.8, 10.8], "r²SCAN+rVV10": [6.0, 7.9, 9.2], "optB88-vdW": [7.4, 9.1, 10.2], "range": [2.3, 1.9, 1.6]}, "unbound_at_this_structure_or_too_weakly_bound_for_a_rate_in": ["RPBE"]}, "in_rev-vdW-DF2": {"bonded": "no bond to the slab", "bonds_to_the_slab_Å": "none, and the nearest contact is 2.01 Å", "own_bonds_Å": {"C1–C5": 1.51, "C5–H6": 1.16, "C5–C7": 1.53, "C7–C10": 1.54, "C10–C13": 1.54, "C5–C16": 1.53, "C13–C16": 1.54}, "bader_charge_e": 0.09, "bader_charges_e": {"C1": 0.02, "C5": 0.04, "C7": 0.03, "C10": 0.02, "C13": 0.02, "C16": 0.03}, "work_function_eV": {"clean": 5.75, "with_it": 4.89}, "largest_move_of_a_slab_atom_Å": 0.02, "wavenumbers_cm-1": "41 53 59 98 105 126 156 200 234 301 435 519 614 698 780 824 876 889 895 908 970 972 1024 1073 1085 1140 1142 1169 1174 1206 1221 1238 1245 1274 1310 1355 1379 1391 1411 1425 1427 1433 2297 2631 2642 2909 2912 2918 2948 2950 2982 2983 2986 2996", "poses_and_their_eV_above_it_on_the_structures_mesh": [["no bond to the slab", 0.0], ["no bond to the slab", 0.11]], "structure_Å": "C1 0.00 0.00 3.58; H2 0.90 0.50 3.19; H3 0.00 -1.03 3.20; H4 0.08 -0.04 4.68; C5 -1.26 0.73 3.18; H6 -1.28 0.74 2.02; C7 -2.59 0.12 3.60; H8 -2.81 -0.82 3.07; H9 -2.54 -0.11 4.68; C10 -3.62 1.22 3.33; H11 -4.08 1.05 2.32; H12 -4.47 1.21 4.03; C13 -2.84 2.55 3.32; H14 -3.25 3.30 4.02; H15 -2.92 3.03 2.31; C16 -1.38 2.20 3.60; H17 -0.66 2.85 3.07; H18 -1.15 2.27 4.68"}, "run_times": ["a search for a fragment's poses with the learned potential PET-MAD (114 atoms): 385 s on 16 vCPUs (AMD EPYC).", "relaxations with a learned potential, and not DFT (114 atoms): 21 s on one shared H100.", "rev-vdW-DF2 relaxation of a slab, 6 runs (96 to 114 atoms): 58 to 287 s each on 16 vCPUs (AMD EPYC).", "rev-vdW-DF2 single point on a slab, with a search for lower electronic states, 3 runs (96 to 114 atoms): 37 to 471 s each on 16 vCPUs (AMD EPYC).", "r²SCAN+rVV10 single point on a slab, with a search for lower electronic states, 2 runs (96 to 114 atoms): 251 to 276 s each on 16 vCPUs (AMD EPYC).", "optB88-vdW single point on a slab, with a search for lower electronic states, 2 runs (96 to 114 atoms): 70 to 87 s each on 16 vCPUs (AMD EPYC).", "RPBE single point on a slab, with a search for lower electronic states, 2 runs (96 to 114 atoms): 52 to 79 s each on 16 vCPUs (AMD EPYC).", "rev-vdW-DF2 force constants of an adsorbate by finite differences in the DFT code, 3 runs (114 atoms): 803 to 906 s each on 16 vCPUs (AMD EPYC)."]}